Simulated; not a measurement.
{"formula": "Pd2InGa", "space_group": "P4/mmm", "property": "optical response and colour of a metal", "method": {"name": "r²SCAN", "program": "dft", "known_error": "In our tests on 21 metals, its reflectance near 633 nm missed the measured one by 4 percentage points in the median, but by 19 to 28 in copper, TiN and AuAl₂, and in an earlier test by 38 in VN."}, "notes": ["The spectrum is that of independent particles, without local fields or spin–orbit coupling. The free electrons' damping isn't calculated, but taken as 0.1 eV. The transitions between bands are smeared by 0.1 eV, and their lifetimes, which would smooth peaks and dips, are left out.", "A reflectance is a flat surface's at normal incidence, and the colour is that of its mirror reflection in daylight. They and ε are means over polarisations. The film is free-standing and has that mean ε, and the sunlight is AM1.5G. The sphere is far smaller than the wavelength, and a value for a range is a mean over photon energy.", "The lowest plasmon is taken as the first energy at which ε₁ rises through zero with an ε₂ under 2, or under 5 if that zero is sharp. The strongest peak of energy loss can lie far higher. Over 8 eV ε₁ often grazes zero, so the plasmon can be many eV wide, and another zero could have counted. Its energy hasn't been tested against measurement."], "structure": {"cell": {"a": 3.088, "c": 6.708}, "sites": [["Pd", "2g", 0, 0, 0.2808], ["In", "1c", 0.5, 0.5, 0], ["Ga", "1d", 0.5, 0.5, 0.5]], "relaxed_in": "r²SCAN", "starting_structure": "a calculated one from the Alexandria database"}, "values": {"unscreened_plasma_energy_of_free_electrons_eV": 7.35, "least_unscreened_plasma_energy_over_polarisations_eV": 6.83, "polarisation_of_plasmon_and_onset": "across c", "lowest_plasmon_eV": 12.53, "interband_onset_eV": null, "reflectance_percent": {"450 nm": 46, "550 nm": 52, "633 nm": 53, "650 nm": 55}, "permittivity_at_633_nm": {"ε1": -3.4, "ε2": 12}, "interband_ε2": {"0.5 eV": 27, "0.75 eV": 11, "1 eV": 6.2, "1.25 eV": 7.3, "1.5 eV": 8.6, "2 eV": 12, "3 eV": 8.9, "5 eV": 7.5}, "plasmonic_quality_−ε1/ε2_at_633_nm": 0.28, "colour_CIELAB": {"L*": 77, "a*": 0, "b*": 5, "C*": 5}, "sunlight_absorbed_by_an_opaque_piece_percent": 33, "daylight_through_a_10_nm_film_percent": 35, "width_of_hyperbolic_range_eV": 0.0, "absorption_of_a_small_sphere_in_water_um2_per_um3": {"400 to 700 nm": 25, "700 to 1350 nm": 5.5}, "mean_interband_ε2_from_800_to_2500_nm": 10}, "ground_state": {"method": "r²SCAN", "program": "dft", "energy_above_hull_meV_per_atom": 49, "magnetic_order": "none"}, "notes_on_the_results": {"notes": ["The free electrons' plasma energy is 7.35 eV (7.6 across c and 6.8 along c). The plasmon is given for light polarised across c, where the crystal conducts best. That polarisation's ε₁ first rises through zero at 3.55 eV, but with an ε₂ of 7.1 that is too damped to count as a plasmon. The lowest zero that is sharp, or has little loss, is the plasmon at 12.53 eV.", "Up to 8 eV, the mean ε₂ of the transitions between bands has local peaks of 12 at 2.1 eV and 9.3 at 5.7 eV. For light polarised across c, the ε₂ of the transitions between bands is already over 1 at 0.3 eV, the lowest energy that is looked at, so no onset is given. A clear window, in which it stays under 1 just above the plasmon, is looked for only where the plasmon lies under 5 eV.", "At 633 nm, depending on the polarisation, it reflects 52% across c and 55% along c, a contrast of 3 points.", "The absorption of a small sphere of it in water has no strong, clear peak between 0.5 and 5 eV, but rises to 51 μm² per μm³ by 5 eV. The sphere's plasmon needs ε₁ near −3.5 and a small ε₂.", "From 3.56 eV to 4.14 eV, ε₁ is negative for one polarisation and positive for another, and that is the widest of several such stretches. But to count as hyperbolic it has to be larger in size than ε₂ in both, and no such range is 0.05 eV wide. Within that stretch it comes nearest at 3.73 eV, where ε is 0.87 + 6.6i across c and −0.98 + 7.3i along c.", "The remaining notes are on the crystal's structure and ground state.", "Another structure of this formula, one from Alexandria in space group P6_3/mmc, lies 38 meV per atom below the crystal."]}, "run_times": {"this_property": ["r²SCAN single point with independent-particle optics (4 atoms, 968 k-points, 484-point k-mesh for the optics, 62 bands, k·p interpolation between the k-points): 30 s on 4 vCPUs (Intel Xeon)."]}}